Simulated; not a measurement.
{"material": "amorphous SiO₂/largely crystalline HfO₂ with an oxide layer of 75% Lu and 25% Sc", "family": "dipole layers between amorphous silica and largely crystalline hafnia", "design": {"dopant": "Sc", "codopant": "Lu", "share": 75}, "added_cations_1e14_per_cm2": {"Lu": 5.44, "Sc": 1.81}, "method": "Learned potentials made this structure. NEP89 quenched the two films, and PET-MAD relaxed them, and then, with every mass set to 25 u, melted the middle of the stack at 5000 K, held it at 3200 K for 4.5 ps, cooled it to 1400 K in 9 ps and then to 100 K, and relaxed it. r²SCAN at 500 eV (PAW, Γ point, dipole correction) then relaxed it for up to 12 steps, towards 0.12 eV/Å. Atoms tagged 0 stayed where the potentials put them, and those tagged 2 moved as one body. The undoped stacks' and crystalline oxides' values were calculated beforehand in the DFT code, with the same PAW files. A threshold shift is the vacuum step of a blank, which is the same stack with a layer of HfO₂, less this stack's.", "check_against_measurements": "This method missed its check: for six elements, differences between mean shifts were 0.32 V off, where 0.25 was allowed and predicting no change gives 0.44. That supports a large change's direction, and not its size. The other quantities are unchecked. No measured shift was compared for Lu. Measured with Sc alone, in other stacks: −0.05 V for a whole film of its oxide, with fixed charge taken out (Adachi et al., ECS Transactions 11(4), 157, 2007).", "limits": "There is no silicon channel, gate metal or fixed charge, and the layer was put at the interface by hand. The potentials have no explicit long-range electrostatics. PET-MAD's energies favour large dipoles more than r²SCAN's do, so it probably exaggerates differences between layers. The slab's free faces can set its gap. The melt's height is fixed by an assumed volume for each oxide, which the added thickness mostly repeats.", "note": "This is one small glass. Its step scatters from glass to glass by 0.6 to 1.2 V, depending on the layer, so only the mean of many is a prediction. A state's shares are as the DFT code divides it among the atoms, and another division would give other shares.", "zero_of_the_shifts": "The blank only adds HfO₂ to HfO₂, which should shift nothing, yet its vacuum step lies 0.26 ± 0.05 V from that of the stack with no layer, for an unknown cause. So the zero of these shifts is unsure by about that much, and those from the blank were mostly more negative than the measured ones. This layer's mean shift is negative from the blank and positive from the stack with no layer, so the calculation doesn't show which way it moves a threshold.", "threshold_shift_of_all_cells_V": {"mean": -0.256, "standard_error": 0.078, "cells": 124, "mean_from_the_stack_with_no_layer": 0.012}, "r2SCAN": {"vacuum_step_hafnia_less_silica_eV": -0.935, "slab_gap_eV": 3.955, "highest_filled_state_shares": {"O": 0.95, "Si": 0.0, "Hf": 0.05, "Lu": 0.0, "Sc": 0.0}, "lowest_empty_state_shares": {"O": 0.47, "Si": 0.0, "Hf": 0.49, "Lu": 0.03, "Sc": 0.0}, "threshold_shift_V": -0.585, "largest_force_left_eV_per_angstrom": 0.102, "dopants": {"Lu": {"effective_coordination_number": 5.11, "oxygen_bond_angstrom": 2.191, "share_of_its_oxygens_on_Si": 0.39, "share_of_its_oxygens_on_Hf": 0.64}, "Sc": {"effective_coordination_number": 4.95, "oxygen_bond_angstrom": 2.067, "share_of_its_oxygens_on_Si": 0.55, "share_of_its_oxygens_on_Hf": 0.55}}, "Si_O_Si_bridges": 42, "oxygens_on_one_Si": 12, "O_O_bonds": 0}, "structure_from_the_learned_potentials": {"cell_angstrom": [10.5, 10.5, 29.0], "elements": "O Si O Si O O O Si O O Si Si O O Si Si O Si O Si O O O O O O Si O O Si Si O Si O O O O O O O O O Si O Si Si Si Si O O O O O O O O Si Si O O O O Si Si O O Si O O O O Si O O Hf O Hf O O O O O O O Hf Hf O Hf O O O O O O O O O O O Hf O Hf O O O Hf Hf O Hf O Hf O O O O Hf O O O O O Hf Hf Hf O Hf O Hf O O O O O Hf Hf O Hf Hf Hf O Hf O Hf O O O O Lu Sc O Lu O O Lu O O Lu O O O Lu Sc O Lu", "tags": "10011010111001110001011000111001110010000001100101111000100010110011111012112111111111122212211122222221211122212221212122211111222121122221112211111111111111111111", "positions_angstrom": [[4.005, 1.005, 10.824], [8.084, 5.656, 6.724], [2.458, 1.23, 7.92], [1.155, 1.052, 12.138], [4.129, 6.436, 10.132], [4.621, 7.228, 5.629], [2.853, 3.059, 9.87], [8.967, 0.831, 7.309], [3.657, 7.039, 12.801], [6.189, 7.918, 10.585], [4.35, 3.644, 13.545], [7.81, 8.662, 6.926], [7.625, 8.585, 8.559], [8.479, 6.811, 10.814], [3.478, 7.421, 11.254], [6.675, 9.246, 9.713], [8.011, 5.58, 8.353], [2.859, 3.557, 5.891], [8.404, 7.239, 6.397], [1.19, 3.713, 13.499], [5.014, 1.647, 7.367], [0.944, 5.267, 13.295], [7.755, 2.554, 12.186], [6.356, 9.006, 6.294], [0.539, 3.223, 8.089], [4.599, 8.04, 8.093], [4.274, 2.555, 10.528], [9.074, 4.344, 10.398], [6.765, 7.002, 12.988], [5.016, 5.669, 6.043], [3.93, 6.607, 8.519], [7.259, 10.376, 10.69], [1.235, 7.392, 9.357], [5.014, 2.537, 14.537], [9.648, 1.973, 6.36], [4.716, 5.544, 7.621], [1.02, 0.759, 10.553], [10.43, 6.488, 9.077], [6.643, 5.344, 5.959], [5.637, 10.237, 8.882], [2.336, 6.854, 8.277], [2.965, 3.714, 7.503], [6.07, 1.26, 8.514], [3.17, 0.508, 15.781], [6.928, 6.704, 11.395], [10.417, 3.417, 6.57], [4.815, 8.59, 6.563], [9.623, 9.475, 12.579], [9.85, 0.458, 8.603], [9.768, 9.417, 10.956], [6.737, 5.057, 11.302], [8.141, 9.588, 13.106], [1.833, 7.246, 10.923], [3.967, 4.629, 5.296], [7.546, 1.38, 7.867], [0.984, 8.976, 9.168], [3.877, 10.411, 11.962], [3.644, 0.997, 6.778], [3.87, 9.921, 6.348], [9.304, 4.615, 6.339], [4.463, 3.354, 11.951], [1.226, 3.705, 5.588], [9.03, 5.796, 9.624], [8.057, 4.081, 11.687], [8.76, 9.914, 6.521], [3.258, 1.998, 5.532], [0.098, 10.167, 9.78], [5.154, 0.023, 12.966], [5.672, 2.426, 9.663], [8.788, 4.638, 13.032], [2.491, 0.313, 12.747], [2.073, 2.758, 8.455], [7.062, 6.178, 18.799], [3.124, 9.005, 21.882], [10.387, 6.186, 19.541], [1.7, 5.304, 19.212], [1.371, 7.891, 22.167], [4.349, 5.022, 19.45], [3.863, 10.305, 18.368], [7.4, 7.238, 15.495], [6.056, 1.177, 17.117], [8.172, 3.098, 19.985], [9.691, 6.389, 15.82], [1.126, 9.459, 17.614], [6.422, 4.22, 19.576], [5.41, 0.709, 18.908], [4.857, 7.893, 20.088], [10.122, 10.478, 23.27], [8.371, 4.076, 23.696], [4.87, 4.075, 23.704], [5.633, 5.893, 16.495], [8.373, 1.27, 23.645], [1.374, 9.33, 23.694], [1.228, 2.915, 17.667], [1.223, 2.696, 20.046], [4.977, 2.56, 19.828], [10.121, 9.006, 21.881], [8.37, 9.328, 23.696], [4.871, 6.518, 23.646], [3.123, 5.225, 23.272], [10.119, 1.228, 21.686], [3.124, 10.475, 23.273], [1.369, 6.519, 23.639], [9.077, 2.353, 16.776], [1.368, 1.271, 23.643], [3.238, 6.738, 19.496], [2.772, 3.555, 19.001], [10.445, 0.354, 12.985], [6.622, 10.476, 23.272], [3.124, 3.756, 21.881], [8.37, 2.64, 22.17], [6.854, 9.752, 18.628], [6.618, 3.756, 21.883], [3.123, 1.229, 21.69], [4.872, 9.326, 23.7], [5.544, 6.975, 14.819], [6.616, 6.479, 21.69], [7.555, 4.412, 15.402], [6.619, 9.007, 21.88], [3.722, 3.349, 17.163], [10.121, 6.478, 21.686], [8.37, 7.891, 22.17], [6.62, 5.224, 23.274], [2.989, 9.193, 16.81], [4.729, 8.715, 15.459], [10.45, 8.221, 16.369], [8.623, 8.05, 20.151], [7.867, 5.677, 16.874], [1.374, 4.077, 23.696], [3.123, 6.479, 21.689], [4.875, 1.269, 23.648], [2.759, 3.529, 14.024], [8.373, 6.517, 23.64], [8.117, 0.63, 16.923], [9.925, 2.721, 18.696], [10.123, 3.754, 21.881], [4.872, 7.888, 22.171], [1.373, 2.64, 22.169], [10.123, 5.225, 23.269], [1.328, 7.768, 20.056], [6.75, 7.986, 19.515], [9.484, 4.822, 18.39], [4.871, 2.638, 22.173], [6.62, 1.23, 21.688], [1.094, 2.665, 12.253], [9.379, 0.718, 18.692], [4.894, 5.013, 14.194], [1.649, 7.168, 13.502], [7.107, 0.62, 12.47], [7.464, 1.088, 14.896], [8.691, 2.878, 14.585], [3.33, 7.472, 17.736], [9.115, 9.617, 16.183], [8.74, 6.567, 13.904], [1.731, 8.132, 15.375], [9.949, 7.566, 18.197], [5.223, 0.425, 15.142], [0.4, 3.009, 14.722], [6.739, 3.849, 17.743], [10.234, 8.106, 13.255], [2.239, 2.37, 15.953], [5.467, 3.934, 16.172], [3.742, 9.017, 11.156], [10.36, 9.446, 19.409]]}, "structure_after_r2SCAN": {"cell_angstrom": [10.5, 10.5, 29.0], "elements": "O Si O Si O O O Si O O Si Si O O Si Si O Si O Si O O O O O O Si O O Si Si O Si O O O O O O O O O Si O Si Si Si Si O O O O O O O O Si Si O O O O Si Si O O Si O O O O Si O O Hf O Hf O O O O O O O Hf Hf O Hf O O O O O O O O O O O Hf O Hf O O O Hf Hf O Hf O Hf O O O O Hf O O O O O Hf Hf Hf O Hf O Hf O O O O O Hf Hf O Hf Hf Hf O Hf O Hf O O O O Lu Sc O Lu O O Lu O O Lu O O O Lu Sc O Lu", "tags": "10011010111001110001011000111001110010000001100101111000100010110011111012112111111111122212211122222221211122212221212122211111222121122221112211111111111111111111", "positions_angstrom": [[3.977, 1.02, 10.749], [8.084, 5.656, 6.724], [2.458, 1.23, 7.92], [1.12, 1.054, 12.078], [4.13, 6.422, 10.126], [4.621, 7.228, 5.629], [2.843, 3.087, 9.856], [8.967, 0.831, 7.309], [3.682, 7.109, 12.772], [6.164, 7.899, 10.52], [4.265, 3.663, 13.457], [7.81, 8.662, 6.926], [7.625, 8.585, 8.559], [8.462, 6.789, 10.814], [3.494, 7.448, 11.219], [6.674, 9.249, 9.706], [8.011, 5.58, 8.353], [2.859, 3.557, 5.891], [8.404, 7.239, 6.397], [1.101, 3.737, 13.344], [5.014, 1.647, 7.367], [0.842, 5.273, 13.069], [7.735, 2.528, 12.109], [6.356, 9.006, 6.294], [0.539, 3.223, 8.089], [4.599, 8.04, 8.093], [4.271, 2.567, 10.479], [9.087, 4.324, 10.355], [6.67, 6.939, 12.889], [5.016, 5.669, 6.043], [3.93, 6.607, 8.519], [7.262, 10.364, 10.686], [1.234, 7.395, 9.353], [4.882, 2.536, 14.447], [9.648, 1.973, 6.36], [4.716, 5.544, 7.621], [1.027, 0.742, 10.502], [10.43, 6.488, 9.077], [6.643, 5.344, 5.959], [5.637, 10.237, 8.882], [2.336, 6.854, 8.277], [2.965, 3.714, 7.503], [6.07, 1.26, 8.514], [3.059, 0.477, 15.664], [6.877, 6.66, 11.307], [10.417, 3.417, 6.57], [4.815, 8.59, 6.563], [9.611, 9.466, 12.531], [9.85, 0.458, 8.603], [9.75, 9.4, 10.914], [6.706, 5.018, 11.156], [8.12, 9.472, 13.042], [1.845, 7.251, 10.91], [3.967, 4.629, 5.296], [7.546, 1.38, 7.867], [0.984, 8.976, 9.168], [3.845, 10.426, 11.882], [3.644, 0.997, 6.778], [3.87, 9.921, 6.348], [9.304, 4.615, 6.339], [4.457, 3.375, 11.881], [1.226, 3.705, 5.588], [9.036, 5.788, 9.616], [8.015, 4.054, 11.598], [8.76, 9.914, 6.521], [3.258, 1.998, 5.532], [0.09, 10.156, 9.76], [5.116, 0.008, 12.886], [5.679, 2.44, 9.639], [8.693, 4.646, 12.952], [2.462, 0.325, 12.681], [2.073, 2.758, 8.455], [7.003, 6.105, 18.626], [3.02, 8.884, 21.662], [10.295, 6.118, 19.322], [1.6, 5.222, 19.006], [1.268, 7.77, 21.947], [4.257, 4.949, 19.255], [3.832, 10.236, 18.246], [7.344, 7.201, 15.373], [6.001, 1.129, 16.973], [8.087, 3.02, 19.786], [9.653, 6.34, 15.622], [1.037, 9.4, 17.477], [6.319, 4.18, 19.408], [5.375, 0.652, 18.766], [4.762, 7.791, 19.876], [10.018, 10.357, 23.05], [8.267, 3.955, 23.476], [4.766, 3.954, 23.483], [5.542, 5.895, 16.386], [8.27, 1.149, 23.425], [1.27, 9.209, 23.474], [1.13, 2.861, 17.478], [1.117, 2.598, 19.842], [4.886, 2.489, 19.65], [10.017, 8.885, 21.66], [8.267, 9.207, 23.476], [4.767, 6.398, 23.426], [3.019, 5.104, 23.052], [10.015, 1.108, 21.465], [3.02, 10.354, 23.052], [1.265, 6.399, 23.419], [8.99, 2.292, 16.586], [1.264, 1.15, 23.422], [3.136, 6.648, 19.284], [2.676, 3.473, 18.824], [10.392, 0.375, 12.919], [6.518, 10.355, 23.052], [3.02, 3.635, 21.661], [8.266, 2.519, 21.95], [6.808, 9.686, 18.445], [6.514, 3.636, 21.662], [3.02, 1.108, 21.47], [4.768, 9.206, 23.479], [5.472, 6.978, 14.722], [6.512, 6.358, 21.47], [7.431, 4.359, 15.276], [6.515, 8.886, 21.66], [3.622, 3.3, 17.003], [10.018, 6.357, 21.466], [8.266, 7.77, 21.95], [6.516, 5.104, 23.054], [2.913, 9.161, 16.691], [4.682, 8.732, 15.382], [10.402, 8.181, 16.186], [8.526, 7.952, 19.937], [7.821, 5.624, 16.714], [1.271, 3.957, 23.476], [3.019, 6.358, 21.468], [4.771, 1.149, 23.428], [2.664, 3.576, 13.885], [8.269, 6.396, 23.42], [8.049, 0.563, 16.734], [9.832, 2.65, 18.497], [10.019, 3.633, 21.661], [4.768, 7.768, 21.951], [1.27, 2.519, 21.948], [10.019, 5.105, 23.049], [1.229, 7.674, 19.844], [6.648, 7.918, 19.301], [9.399, 4.75, 18.173], [4.767, 2.518, 21.952], [6.516, 1.11, 21.468], [1.038, 2.663, 12.126], [9.28, 0.65, 18.486], [4.804, 5.029, 14.092], [1.643, 7.119, 13.402], [7.096, 0.58, 12.493], [7.373, 1.038, 14.696], [8.602, 2.87, 14.441], [3.232, 7.397, 17.538], [9.063, 9.57, 15.992], [8.689, 6.628, 13.74], [1.71, 8.1, 15.255], [9.859, 7.489, 17.982], [5.109, 0.421, 15.054], [0.305, 3.046, 14.564], [6.647, 3.791, 17.592], [10.273, 8.13, 13.206], [2.146, 2.351, 15.771], [5.363, 3.947, 16.056], [3.72, 9.038, 11.064], [10.224, 9.37, 19.24]]}, "run_times": ["melt and quench of 2 cells with the learned potential PET-MAD, 64 runs (164 atoms): 2,024 to 5,140 s each on 4 vCPUs (AMD EPYC, Intel Xeon).", "r²SCAN relaxation, 128 runs (164 atoms): 130 to 1,020 s each on 16 vCPUs (AMD EPYC, Intel Xeon).", "HSE06 single point, 4 runs (164 atoms): 425 to 596 s each on 16 vCPUs (AMD EPYC)."]}